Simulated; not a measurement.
{"formula": "FeVO4", "space_group": "P-1", "property": "orbital make-up of the electronic states", "method": {"name": "r²SCAN+U (U = 2.5 eV on Fe and 1 eV on V), with Löwdin's projections of the states", "program": "our DFT code", "known_error": "In our tests on eleven compounds of Cr to Ni, VASP's U, which acts on other orbitals than our DFT code's, gave the d states 1 to 9 points more of the valence edge, in one made the lowest empty state another band's, and moved the d states' centre up by up to 0.4 eV and the anion's p down by up to 0.6 in the five where those were compared, while another choice of orbitals often changes a share by 10 to 60% of itself."}, "notes": ["Our DFT code projects the states on free atoms' orbitals, made orthogonal by Löwdin's method, and our own script averages over energy, so counts and shares are approximate.", "A shell's centre is the mean energy of the middle 80% of its filled states, over all its element's atoms, and its marks are the means around their 10% and 90% points. Its count includes its share of the bonds, so a formally empty shell has one too.", "What a shell has below the lowest energy that is counted, as in the 2s bands of N, O and F, is left out, so its count can be short.", "Energies are from the valence-band top, and states are counted down to −12 eV. A shell may have gaps between its marks, so its centre is a mean and needn't be a level. Weight in a distant band can pull a mark far out, and the centre too.", "The U lowers the filled states of the shell that it acts on and raises the empty ones, so these figures depend on its size.", "The shares of the highest filled and the lowest empty state are means over any states that are degenerate with them. Those within 0.3 eV can differ, since a flatter band nearby can outweigh that state.", "The rest of the states lies in shells that aren't named, such as most elements' outer s, or in no orbital, as between the atoms. Most metals' empty p shells aren't projected on, so their neighbours' counts and shares take in part of that weight.", "The remaining notes are on the crystal's structure and ground state.", "In our tests on oxides, the gap in r²SCAN with a U missed measured ones by 0.5 eV on average, and was about as often too wide as too narrow.", "r²SCAN+U can choose the wrong magnetic order, or give one to a crystal that really has none."], "structure": {"cell": {"a": 6.715, "b": 8.074, "c": 9.352, "alpha": 96.8, "beta": 106.44, "gamma": 101.6}, "sites": [["Fe", "2i", 0.0266, 0.1957, 0.4856], ["Fe", "2i", 0.2431, 0.8067, 0.088], ["Fe", "2i", 0.4673, 0.3899, 0.7113], ["V", "2i", 0.0059, 0.4972, 0.7576], ["V", "2i", 0.2004, 0.1014, 0.8419], ["V", "2i", 0.4772, 0.2004, 0.3718], ["O", "2i", 0.0499, 0.3546, 0.3468], ["O", "2i", 0.0557, 0.2006, 0.9269], ["O", "2i", 0.0551, 0.0294, 0.6472], ["O", "2i", 0.1503, 0.3732, 0.6765], ["O", "2i", 0.1602, 0.5958, 0.9296], ["O", "2i", 0.2365, 0.6325, 0.2352], ["O", "2i", 0.2541, 0.9373, 0.9242], ["O", "2i", 0.2669, 0.7976, 0.5393], ["O", "2i", 0.3519, 0.0149, 0.2482], ["O", "2i", 0.3565, 0.2317, 0.5177], ["O", "2i", 0.4516, 0.2378, 0.8587], ["O", "2i", 0.4734, 0.3717, 0.2805]], "relaxed_in": "r²SCAN+U (U = 2.5 eV on Fe and 1 eV on V)", "starting_structure": "a measured one from the Crystallography Open Database"}, "values": {"filled_shells": {"Fe 3d": {"electrons_per_atom": 5.6, "centre_eV": -5.56, "lower_mark_eV": -6.6, "upper_mark_eV": -1.7}, "V 3d": {"electrons_per_atom": 2.9, "centre_eV": -3.14, "lower_mark_eV": -4.8, "upper_mark_eV": -1.4}, "O 2p": {"electrons_per_atom": 4.9, "centre_eV": -2.34, "lower_mark_eV": -4.7, "upper_mark_eV": -0.5}}, "shares_within_0.3_eV_of_the_valence_band_top_percent": {"O 2p": 84, "Fe 3d": 11, "V 3d": 2, "the rest": 3}, "shares_within_0.3_eV_of_the_conduction_band_bottom_percent": {"Fe 3d": 72, "V 3d": 19, "O 2p": 6, "the rest": 2}, "shares_of_the_highest_filled_state_percent": {"O 2p": 83, "Fe 3d": 12, "V 3d": 2, "the rest": 3}, "shares_of_the_lowest_empty_state_percent": {"Fe 3d": 69, "V 3d": 25, "O 2p": 4, "the rest": 2}}, "ground_state": {"method": "r²SCAN+U", "program": "our DFT code", "energy_above_hull_meV_per_atom": 0, "magnetic_order": "antiferromagnetic"}, "run_times": {"this_property": ["Our DFT code, r²SCAN+U single point with density of states (36 atoms, 48 k-points, 441-point k-mesh for the density of states, spin-polarised): 14 min on 16 vCPUs (AMD EPYC)."]}}